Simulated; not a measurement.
{"formula": "CaMgP2O7", "space_group": "P-1", "property": "point defect", "of": {"defect": "N on O's site", "site": ["O", "2i", 0.2195, 0.8947, 0.0169]}, "method": {"name": "HSE06 supercell at one k-point, with the atoms held where r²SCAN left them after a search in PBEsol, and corrected for its size", "program": "VASP 6.6.1, with our DFT code for the band gap and the permittivities, and pydefect 0.10.1 for the correction"}, "notes": ["Charges from +1 to −1 were calculated, in a supercell of 88 atoms whose images lie 9.5 Å apart. There, at one mean-value k-point, away from Γ, VASP relaxed eleven defect structures with PBEsol, and then, with r²SCAN, the best at each charge that the defect held. A relaxation stops, often at its first step in the second functional, once it is predicted to gain under 4 meV more in the first or 8 meV in the second, and that gain is counted. One that runs out of steps may have up to 50 meV left. The size correction (after Kumagai and Oba) uses a static permittivity of 6.8 to 10.7 by axis. Of three sites it is on the one that is lowest at a charge of −1, by 0.74 and 1.20 eV in PBEsol. Its other charges were started only there, and on another site its levels may differ. Of the seven sites that O has, only three were calculated.", "Only the nearest neighbours are listed, so longer bonds may be left out.", "The remaining notes are on the crystal's structure and ground state.", "The gap in r²SCAN is typically 20 to 30% too narrow, by our tests."], "caution": "Some of these results are doubtful; see the notes after them.", "values": {"host_band_gap_eV": 7.22, "stable_charges": [1, 0, -1], "transition_levels": [{"charges": "+1/0", "above_valence_band_eV": 0.84, "below_conduction_band_eV": 6.38}, {"charges": "0/-1", "above_valence_band_eV": 2.26, "below_conduction_band_eV": 4.95}]}, "structure": {"cell": {"a": 6.437, "b": 6.531, "c": 6.622, "alpha": 66.14, "beta": 87.03, "gamma": 82.52}, "sites": [["Ca", "2i", 0.14, 0.2313, 0.3203], ["Mg", "2i", 0.3512, 0.4017, 0.7251], ["P", "2i", 0.142, 0.7307, 0.2493], ["P", "2i", 0.3709, 0.8615, 0.8276], ["O", "2i", 0.029, 0.3949, 0.7828], ["O", "2i", 0.066, 0.8838, 0.3631], ["O", "2i", 0.2195, 0.8947, 0.0169], ["O", "2i", 0.2716, 0.7066, 0.7534], ["O", "2i", 0.3283, 0.5542, 0.3646], ["O", "2i", 0.3743, 0.1023, 0.6575], ["O", "2i", 0.4158, 0.244, 0.063]], "relaxed_in": "r²SCAN", "starting_structure": "a guess, made by putting other elements into another crystal's structure, and relaxing or resizing it with learned potentials"}, "ground_state": {"method": "r²SCAN", "program": "our DFT code", "energy_above_hull_meV_per_atom": 0, "magnetic_order": "none"}, "notes_on_the_results": {"notes": ["VASP then ran HSE06 on three of the defect's structures and on the perfect cell, with the atoms held. Those are the states that were stable in r²SCAN or might become so, and the hybrid hasn't tested any other charge. The valence-band top is the perfect cell's highest level, moved by r²SCAN's step from its k-point to the true top, and the gap of 7.2 eV is HSE06's by our DFT code.", "As the Fermi level rises through the gap, the defect's charge goes from +1 to 0, then −1. (+1/0) lies 0.84 eV above the valence-band top and 6.38 eV below the conduction-band bottom. (0/−1) lies 2.26 eV above the valence-band top and 4.95 eV below the conduction-band bottom.", "Counting from the valence-band top, the study from r²SCAN's energies, in the same gap, has (+1/0) at 0.67 eV; (0/−1) at 2.39 eV.", "At a charge of −1, it has 2 P at 1.57 Å, where O had 2 P at 1.58 to 1.61 Å. At a charge of 0, with one unpaired electron and 66% of the atoms' spin on one N, it has 2 P at 1.63 Å, where O had 2 P at 1.58 to 1.61 Å. At a charge of +1, it has 2 P at 1.63 to 1.68 Å and 1 O at 1.63 Å, where O had 2 P at 1.58 to 1.61 Å, and lies 0.3 Å off the site, and one O atom has moved 0.7 Å towards the defect's site.", "In the study in r²SCAN, the last hole at a charge of +1 is bound hardly more deeply, if at all, than one that traps itself in the perfect crystal, which gains 1.15 eV with its self-interaction avoided. So it may belong or pass to the host, and that charge may not be stable. HSE06 often makes so wide a gap too narrow, by a few tenths of an eV or, in the widest, by over 2 eV, so levels may lie further from one edge or both than is given, and one just inside the true gap may be missed."], "on_the_method": {"known_error": "Only two deep acceptors' levels were checked, which were 0.06 and 0.13 eV deeper than measured."}}, "run_times": {"this_property": ["Our DFT code, r²SCAN single point (22 atoms, 48 k-points): 14 s on 4 vCPUs (AMD EPYC).", "Our DFT code, HSE06 single point with band energies (22 atoms, 3×3×3 k-mesh, bands at 1 k-point): 82 s on 16 vCPUs (AMD EPYC).", "Our DFT code, r²SCAN single point with band energies (22 atoms, 80 k-points, bands at 4 k-points): 12 s on 16 vCPUs (AMD EPYC).", "Our DFT code, r²SCAN DFPT Γ-point phonons, permittivity and Born charges with their ground state (22 atoms, 48 k-points, further k-points of its own for the field's response): 58 s on 16 vCPUs (AMD EPYC).", "pydefect, finite-size charge corrections, 12 runs: 2 to 3 s each on 4 vCPUs, summing to 28 s.", "Its runs, timed or not, include those on the perfect crystal, and the semilocal search for the defect's structures."]}}